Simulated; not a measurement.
{"formula": "Cr3MnAs4", "space_group": "P2/m", "property": "band gap", "method": {"name": "HSE06, without phonons or spin–orbit coupling", "program": "dft", "known_error": "In our tests HSE06 closed several narrow gaps, of up to 0.3 eV, and an optical one of 0.75 eV. A zero can also be false where the real crystal has a lower symmetry."}, "notes": ["The run keeps the crystal's symmetry, so it could miss a gap that needs orbitals or charges to order.", "The remaining notes are on the crystal's structure and ground state.", "r²SCAN puts the magnetic metals Cr, Fe and Co too low in energy beside many of their compounds, so one that has been made can seem unstable, most of all where that element is among its competing phases.", "r²SCAN can give a metal moments that are too large, or that the real one lacks, and can choose the wrong order.", "r²SCAN's large moments on Cr made several metals' volumes over 5% too large in our tests."], "structure": {"cell": {"a": 5.948, "b": 3.652, "c": 6.329, "beta": 90.09}, "sites": [["Cr", "1a", 0, 0, 0], ["Cr", "1d", 0.5, 0, 0], ["Cr", "1f", 0, 0.5, 0.5], ["Mn", "1h", 0.5, 0.5, 0.5], ["As", "2m", 0.249, 0, 0.3322], ["As", "2n", 0.2483, 0.5, 0.8346]], "relaxed_in": "r²SCAN", "starting_structure": "a calculated one from the Open Quantum Materials Database"}, "values": {"band_gap_eV": 0.0}, "ground_state": {"method": "r²SCAN", "program": "dft", "energy_above_hull_meV_per_atom": 2, "band_gap_eV": 0.0, "magnetic_order": "ferromagnetic"}, "notes_on_the_results": {"notes": ["Neither spin has a gap at the Fermi level in HSE06.", "The remaining notes are on the crystal's structure and ground state.", "The crystal's relaxation began in space group Pm with 8 atoms in the primitive cell, and ended within 0.03 Å of the higher symmetry of space group P2/m."]}, "run_times": {"this_property": ["HSE06 single point with band energies (8 atoms, 108 k-points, bands at 11 k-points, spin-polarised): 77 s on 16 vCPUs (AMD EPYC).", "HSE06 single point (8 atoms, 108 k-points, spin-polarised): 42 s on 16 vCPUs (AMD EPYC).", "Together these used 32 vCPU-minutes."]}}